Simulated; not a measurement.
{"material": "amorphous B₀.₆Si₀.₄O₁.₂₄N₀.₃₁ on 4H-SiC", "family": "amorphous insulators on GaN and silicon carbide", "design": {"channel": "4H-SiC", "host": "B", "guest": "Si", "share": 0.4, "nitrogen": 0.2}, "what": "one periodic stack of amorphous B₀.₆Si₀.₄O₁.₂₄N₀.₃₁ and 4H-SiC(0001), with two interfaces", "formula": "B29C120H24N17O68Si139", "method": "Quenched from the melt with the learned potential PET-MAD, and partly relaxed in r²SCAN with the channel's inner planes held. The barriers use this stack's line-up, HSE06 edges for the channel, and dielectric-dependent PBE0 edges for the vibrating glass. The channel is two mirrored halves, whose backs are capped with hydrogen and face each other across a gap.", "check_against_measurements": {"summary": "Barriers for holes were compared with 18 photoemission values from three groups, mostly of simple oxides on GaN. A change of insulator within one group's values was 0.63 eV off, against 1.03 eV for predicting no change, but among the metal oxides alone it was hardly better than predicting no change. Barriers for electrons failed the same check (1.6 eV off, no better than no change), and oxynitrides, the interface's own dipole and the other properties are unchecked.", "properties": {"barrier for holes": {"bar": "missed, with an error in a change of 0.63 eV, where 0.5 was allowed and predicting no change gives 1.03", "least_change_taken_as_resolved": "0.65 eV"}}, "failed": {"barrier for electrons": "an error in a change of 1.63 eV, against a bar of 0.50 and 1.60 for predicting no change"}}, "known_limit": "Against 12 measured cases on GaN and SiC, ten of this method's conduction edges were within about 0.8 eV, as often high as low. MgO's was about 3 eV too low, and that of an oxide of Al and Ti 1.5 eV too high. So a change in the barrier for electrons between insulators was no better than predicting none.", "caveats": ["By our own rule, a cell is partly crystallised if its cations' strongest Bragg peak is over half a perfect crystal's. Glassy ones have 0.15 to 0.4 of it, and some lie between.", "The hybrid's gaps of these glasses can miss those of real films by about 2 eV either way. Silica's is 9.9 eV against a measured 8.9 (Afanas'ev and Stesmans, 2000), and MgO's barriers on GaN are 2.3 eV for holes and 0.1 for electrons, against a measured 1.2 and 2.8 (Supardan and colleagues, 2019)."], "quench_ps": 13.8, "partly_crystallised": false, "strongest_bragg_peak_of_the_cations": 0.194, "barriers_ev": {"electrons": 3.113, "holes": 2.006}, "r2scan_gap_at_one_k_point_ev": 1.826, "largest_force_left_ev_angstrom": 0.11, "structure_from_learned_potential": {"lattice_angstrom": [[9.228, 5.328, 0.0], [-9.228, 5.328, 0.0], [0.0, 0.0, 46.869]], "sites_fractional": [["Si", 0.0039, 0.4985, 0.5853], ["Si", 0.1671, 0.8468, 0.5853], ["Si", 0.9959, 0.0019, 0.5824], ["Si", 0.1558, 0.3236, 0.5862], ["Si", 0.3265, 0.6729, 0.5864], ["Si", 0.3327, 0.1714, 0.5821], ["Si", 0.5009, 0.4987, 0.5846], ["Si", 0.6593, 0.8263, 0.5859], ["Si", 0.4956, 0.0069, 0.5852], ["Si", 0.6643, 0.3383, 0.5829], ["Si", 0.8424, 0.6708, 0.5852], ["Si", 0.8236, 0.1648, 0.5839], ["C", 0.1629, 0.6726, 0.5721], ["C", 0.3325, 0.0036, 0.5703], ["C", 0.1645, 0.1676, 0.5702], ["C", 0.3288, 0.5005, 0.5748], ["C", 0.4967, 0.8359, 0.5729], ["C", 0.4982, 0.3357, 0.5693], ["C", 0.6693, 0.6662, 0.5722], ["C", 0.8249, 0.997, 0.5718], ["C", 0.6616, 0.1687, 0.5707], ["C", 0.8369, 0.5018, 0.5718], ["C", 0.9995, 0.8375, 0.5704], ["C", 0.9954, 0.3299, 0.5708], ["Si", 0.1658, 0.6678, 0.5315], ["Si", 0.3332, 1.0, 0.5305], ["Si", 0.1664, 0.1673, 0.5304], ["Si", 0.332, 0.5, 0.5322], ["Si", 0.4993, 0.8338, 0.5317], ["Si", 0.4997, 0.3337, 0.53], ["Si", 0.6676, 0.6667, 0.5314], ["Si", 0.8312, 0.999, 0.5311], ["Si", 0.6656, 0.1668, 0.5307], ["Si", 0.8345, 0.5006, 0.5312], ["Si", 0.0, 0.8336, 0.5306], ["Si", 0.9993, 0.3327, 0.5309], ["C", 0.1667, 0.5, 0.5177], ["C", 0.3333, 0.8333, 0.5177], ["C", 0.1667, 1.0, 0.5177], ["C", 0.3333, 0.3333, 0.5177], ["C", 0.5, 0.6667, 0.5177], ["C", 0.5, 0.1667, 0.5177], ["C", 0.6667, 0.5, 0.5177], ["C", 0.8333, 0.8333, 0.5177], ["C", 0.6667, 1.0, 0.5177], ["C", 0.8333, 0.3333, 0.5177], ["C", 0.0, 0.6667, 0.5177], ["C", 0.0, 0.1667, 0.5177], ["Si", 0.1667, 0.5, 0.4773], ["Si", 0.3333, 0.8333, 0.4773], ["Si", 0.1667, 1.0, 0.4773], ["Si", 0.3333, 0.3333, 0.4773], ["Si", 0.5, 0.6667, 0.4773], ["Si", 0.5, 0.1667, 0.4773], ["Si", 0.6667, 0.5, 0.4773], ["Si", 0.8333, 0.8333, 0.4773], ["Si", 0.6667, 1.0, 0.4773], ["Si", 0.8333, 0.3333, 0.4773], ["Si", 0.0, 0.6667, 0.4773], ["Si", 0.0, 0.1667, 0.4773], ["C", 0.1667, 0.6667, 0.4638], ["C", 0.3333, 0.0, 0.4638], ["C", 0.1667, 0.1667, 0.4638], ["C", 0.3333, 0.5, 0.4638], ["C", 0.5, 0.8333, 0.4638], ["C", 0.5, 0.3333, 0.4638], ["C", 0.6667, 0.6667, 0.4638], ["C", 0.8333, 0.0, 0.4638], ["C", 0.6667, 0.1667, 0.4638], ["C", 0.8333, 0.5, 0.4638], ["C", 0.0, 0.8333, 0.4638], ["C", 0.0, 0.3333, 0.4638], ["Si", 0.1667, 0.6667, 0.4235], ["Si", 0.3333, 0.0, 0.4235], ["Si", 0.1667, 0.1667, 0.4235], ["Si", 0.3333, 0.5, 0.4235], ["Si", 0.5, 0.8333, 0.4235], ["Si", 0.5, 0.3333, 0.4235], ["Si", 0.6667, 0.6667, 0.4235], ["Si", 0.8333, 0.0, 0.4235], ["Si", 0.6667, 0.1667, 0.4235], ["Si", 0.8333, 0.5, 0.4235], ["Si", 0.0, 0.8333, 0.4235], ["Si", 0.0, 0.3333, 0.4235], ["C", 1.0, 0.5, 0.4102], ["C", 0.1667, 0.8333, 0.4102], ["C", 0.0, 0.0, 0.4102], ["C", 0.1667, 0.3333, 0.4102], ["C", 0.3333, 0.6667, 0.4102], ["C", 0.3333, 0.1667, 0.4102], ["C", 0.5, 0.5, 0.4102], ["C", 0.6667, 0.8333, 0.4102], ["C", 0.5, 1.0, 0.4102], ["C", 0.6667, 0.3333, 0.4102], ["C", 0.8333, 0.6667, 0.4102], ["C", 0.8333, 0.1667, 0.4102], ["Si", 1.0, 0.5, 0.3698], ["Si", 0.1667, 0.8333, 0.3698], ["Si", 0.0, 0.0, 0.3698], ["Si", 0.1667, 0.3333, 0.3698], ["Si", 0.3333, 0.6667, 0.3698], ["Si", 0.3333, 0.1667, 0.3698], ["Si", 0.5, 0.5, 0.3698], ["Si", 0.6667, 0.8333, 0.3698], ["Si", 0.5, 1.0, 0.3698], ["Si", 0.6667, 0.3333, 0.3698], ["Si", 0.8333, 0.6667, 0.3698], ["Si", 0.8333, 0.1667, 0.3698], ["C", 0.1667, 0.6667, 0.3564], ["C", 0.3333, 0.0, 0.3564], ["C", 0.1667, 0.1667, 0.3564], ["C", 0.3333, 0.5, 0.3564], ["C", 0.5, 0.8333, 0.3564], ["C", 0.5, 0.3333, 0.3564], ["C", 0.6667, 0.6667, 0.3564], ["C", 0.8333, 0.0, 0.3564], ["C", 0.6667, 0.1667, 0.3564], ["C", 0.8333, 0.5, 0.3564], ["C", 0.0, 0.8333, 0.3564], ["C", 0.0, 0.3333, 0.3564], ["H", 0.1667, 0.6667, 0.3335], ["H", 0.3333, 0.0, 0.3335], ["H", 0.1667, 0.1667, 0.3335], ["H", 0.3333, 0.5, 0.3335], ["H", 0.5, 0.8333, 0.3335], ["H", 0.5, 0.3333, 0.3335], ["H", 0.6667, 0.6667, 0.3335], ["H", 0.8333, 0.0, 0.3335], ["H", 0.6667, 0.1667, 0.3335], ["H", 0.8333, 0.5, 0.3335], ["H", 0.0, 0.8333, 0.3335], ["H", 0.0, 0.3333, 0.3335], ["Si", 0.0069, 0.505, 0.0011], ["Si", 0.1566, 0.8256, 0.9985], ["Si", 0.0049, 0.9956, 0.0017], ["Si", 0.1683, 0.3312, 0.0022], ["Si", 0.3371, 0.6683, 0.9993], ["Si", 0.3375, 0.171, 0.0004], ["Si", 0.4971, 0.4934, 0.0007], ["Si", 0.668, 0.8329, 0.0015], ["Si", 0.5024, 0.9982, 0.9987], ["Si", 0.6751, 0.3386, 0.9987], ["Si", 0.8249, 0.6624, 0.0012], ["Si", 0.8442, 0.1645, 0.9978], ["C", 0.1724, 0.6702, 0.0134], ["C", 0.3311, 0.9974, 0.0104], ["C", 0.1697, 0.1656, 0.015], ["C", 0.3337, 0.5003, 0.0132], ["C", 0.5009, 0.8338, 0.0139], ["C", 0.506, 0.3326, 0.014], ["C", 0.6609, 0.6633, 0.0141], ["C", 0.8373, 0.9989, 0.0135], ["C", 0.6726, 0.1673, 0.0101], ["C", 0.8374, 0.5016, 0.0137], ["C", 0.9957, 0.8276, 0.0142], ["C", 0.0013, 0.3342, 0.0131], ["Si", 0.1682, 0.668, 0.0537], ["Si", 0.3326, 0.9991, 0.0527], ["Si", 0.1673, 0.1665, 0.0545], ["Si", 0.3335, 0.5006, 0.0539], ["Si", 0.4996, 0.8333, 0.0539], ["Si", 0.5015, 0.3333, 0.0539], ["Si", 0.6654, 0.666, 0.0542], ["Si", 0.834, 0.0002, 0.0538], ["Si", 0.6681, 0.1669, 0.0526], ["Si", 0.8338, 0.5002, 0.0539], ["Si", 0.9992, 0.8322, 0.0541], ["Si", 0.9995, 0.3331, 0.0537], ["C", 0.1667, 0.5, 0.067], ["C", 0.3333, 0.8333, 0.067], ["C", 0.1667, 1.0, 0.067], ["C", 0.3333, 0.3333, 0.067], ["C", 0.5, 0.6667, 0.067], ["C", 0.5, 0.1667, 0.067], ["C", 0.6667, 0.5, 0.067], ["C", 0.8333, 0.8333, 0.067], ["C", 0.6667, 1.0, 0.067], ["C", 0.8333, 0.3333, 0.067], ["C", 0.0, 0.6667, 0.067], ["C", 0.0, 0.1667, 0.067], ["Si", 0.1667, 0.5, 0.1074], ["Si", 0.3333, 0.8333, 0.1074], ["Si", 0.1667, 1.0, 0.1074], ["Si", 0.3333, 0.3333, 0.1074], ["Si", 0.5, 0.6667, 0.1074], ["Si", 0.5, 0.1667, 0.1074], ["Si", 0.6667, 0.5, 0.1074], ["Si", 0.8333, 0.8333, 0.1074], ["Si", 0.6667, 1.0, 0.1074], ["Si", 0.8333, 0.3333, 0.1074], ["Si", 0.0, 0.6667, 0.1074], ["Si", 0.0, 0.1667, 0.1074], ["C", 0.1667, 0.6667, 0.1209], ["C", 0.3333, 0.0, 0.1209], ["C", 0.1667, 0.1667, 0.1209], ["C", 0.3333, 0.5, 0.1209], ["C", 0.5, 0.8333, 0.1209], ["C", 0.5, 0.3333, 0.1209], ["C", 0.6667, 0.6667, 0.1209], ["C", 0.8333, 0.0, 0.1209], ["C", 0.6667, 0.1667, 0.1209], ["C", 0.8333, 0.5, 0.1209], ["C", 0.0, 0.8333, 0.1209], ["C", 0.0, 0.3333, 0.1209], ["Si", 0.1667, 0.6667, 0.1612], ["Si", 0.3333, 0.0, 0.1612], ["Si", 0.1667, 0.1667, 0.1612], ["Si", 0.3333, 0.5, 0.1612], ["Si", 0.5, 0.8333, 0.1612], ["Si", 0.5, 0.3333, 0.1612], ["Si", 0.6667, 0.6667, 0.1612], ["Si", 0.8333, 0.0, 0.1612], ["Si", 0.6667, 0.1667, 0.1612], ["Si", 0.8333, 0.5, 0.1612], ["Si", 0.0, 0.8333, 0.1612], ["Si", 0.0, 0.3333, 0.1612], ["C", 1.0, 0.5, 0.1745], ["C", 0.1667, 0.8333, 0.1745], ["C", 0.0, 0.0, 0.1745], ["C", 0.1667, 0.3333, 0.1745], ["C", 0.3333, 0.6667, 0.1745], ["C", 0.3333, 0.1667, 0.1745], ["C", 0.5, 0.5, 0.1745], ["C", 0.6667, 0.8333, 0.1745], ["C", 0.5, 1.0, 0.1745], ["C", 0.6667, 0.3333, 0.1745], ["C", 0.8333, 0.6667, 0.1745], ["C", 0.8333, 0.1667, 0.1745], ["Si", 1.0, 0.5, 0.2149], ["Si", 0.1667, 0.8333, 0.2149], ["Si", 0.0, 0.0, 0.2149], ["Si", 0.1667, 0.3333, 0.2149], ["Si", 0.3333, 0.6667, 0.2149], ["Si", 0.3333, 0.1667, 0.2149], ["Si", 0.5, 0.5, 0.2149], ["Si", 0.6667, 0.8333, 0.2149], ["Si", 0.5, 1.0, 0.2149], ["Si", 0.6667, 0.3333, 0.2149], ["Si", 0.8333, 0.6667, 0.2149], ["Si", 0.8333, 0.1667, 0.2149], ["C", 0.1667, 0.6667, 0.2283], ["C", 0.3333, 0.0, 0.2283], ["C", 0.1667, 0.1667, 0.2283], ["C", 0.3333, 0.5, 0.2283], ["C", 0.5, 0.8333, 0.2283], ["C", 0.5, 0.3333, 0.2283], ["C", 0.6667, 0.6667, 0.2283], ["C", 0.8333, 0.0, 0.2283], ["C", 0.6667, 0.1667, 0.2283], ["C", 0.8333, 0.5, 0.2283], ["C", 0.0, 0.8333, 0.2283], ["C", 0.0, 0.3333, 0.2283], ["H", 0.1667, 0.6667, 0.2512], ["H", 0.3333, 0.0, 0.2512], ["H", 0.1667, 0.1667, 0.2512], ["H", 0.3333, 0.5, 0.2512], ["H", 0.5, 0.8333, 0.2512], ["H", 0.5, 0.3333, 0.2512], ["H", 0.6667, 0.6667, 0.2512], ["H", 0.8333, 0.0, 0.2512], ["H", 0.6667, 0.1667, 0.2512], ["H", 0.8333, 0.5, 0.2512], ["H", 0.0, 0.8333, 0.2512], ["H", 0.0, 0.3333, 0.2512], ["O", 0.9182, 0.5897, 0.9303], ["B", 0.9741, 0.1175, 0.7686], ["O", 0.7253, 0.1628, 0.7827], ["O", 0.5689, 0.7508, 0.7521], ["O", 0.4092, 0.0561, 0.7284], ["O", 0.3472, 0.1989, 0.9656], ["N", 0.0581, 0.1008, 0.7869], ["B", 0.5505, 0.9013, 0.8919], ["Si", 0.2579, 0.6712, 0.7341], ["O", 0.3088, 0.6927, 0.621], ["B", 0.0594, 0.9018, 0.9492], ["B", 0.3941, 0.3294, 0.952], ["Si", 0.5924, 0.8494, 0.8336], ["O", 0.5693, 0.3919, 0.6599], ["O", 0.5407, 0.5267, 0.7637], ["Si", 0.3906, 0.1723, 0.8073], ["B", 0.2915, 0.605, 0.9378], ["Si", 0.8527, 0.5297, 0.7889], ["O", 0.8683, 0.6079, 0.8191], ["O", 0.0959, 0.1899, 0.92], ["B", 0.5513, 0.4167, 0.7763], ["O", 0.7412, 0.739, 0.7827], ["B", 0.9847, 0.7487, 0.8208], ["O", 0.6345, 0.9108, 0.7142], ["O", 0.2406, 0.5754, 0.6703], ["Si", 0.6494, 0.0855, 0.6407], ["B", 0.5363, 0.7832, 0.726], ["O", 0.5422, 0.3194, 0.7107], ["O", 0.5108, 0.0058, 0.8923], ["O", 0.1111, 0.6629, 0.7213], ["Si", 0.8152, 0.28, 0.6867], ["O", 0.6114, 0.9951, 0.8197], ["O", 0.0813, 0.6824, 0.6576], ["Si", 0.3309, 0.5472, 0.8314], ["O", 0.1994, 0.4654, 0.8087], ["O", 0.9152, 0.7529, 0.7194], ["B", 0.5067, 0.4106, 0.9051], ["N", 0.1769, 0.8892, 0.622], ["B", 0.9731, 0.9739, 0.6755], ["O", 0.1622, 0.3108, 0.9675], ["O", 0.6571, 0.835, 0.9666], ["O", 0.9531, 0.6547, 0.7662], ["B", 0.4503, 0.3718, 0.8501], ["B", 0.8591, 0.2747, 0.781], ["O", 0.0848, 0.8506, 0.8735], ["Si", 0.8043, 0.0318, 0.7184], ["B", 0.5838, 0.8042, 0.6464], ["O", 0.2658, 0.5659, 0.8613], ["Si", 0.525, 0.8432, 0.9511], ["O", 0.6336, 0.7896, 0.6202], ["B", 0.0778, 0.1299, 0.6334], ["O", 0.6944, 0.3666, 0.9637], ["O", 0.2521, 0.1767, 0.7057], ["Si", 0.0205, 0.7789, 0.6421], ["O", 0.1674, 0.9063, 0.7445], ["O", 0.5123, 0.9796, 0.9637], ["N", 0.0974, 0.7955, 0.9621], ["O", 0.9803, 0.2633, 0.7702], ["Si", 0.6617, 0.4378, 0.6888], ["B", 0.6179, 0.6733, 0.7666], ["O", 0.2268, 0.0426, 0.8096], ["O", 0.518, 0.4814, 0.6189], ["B", 0.2232, 0.127, 0.6779], ["O", 0.9967, 0.007, 0.6173], ["O", 0.2244, 0.3523, 0.8836], ["O", 0.6395, 0.4802, 0.9188], ["O", 0.4128, 0.4548, 0.834], ["B", 0.0212, 0.6439, 0.9518], ["O", 0.739, 0.8455, 0.827], ["N", 0.0332, 0.4785, 0.6214], ["O", 0.4736, 0.461, 0.966], ["B", 0.1394, 0.9144, 0.8992], ["Si", 0.7539, 0.5149, 0.9438], ["N", 0.3346, 0.0881, 0.6702], ["O", 0.8862, 0.1569, 0.9634], ["O", 0.6302, 0.9407, 0.6559], ["B", 0.3798, 0.6532, 0.6814], ["O", 0.1977, 0.5355, 0.7561], ["B", 0.8599, 0.7273, 0.6927], ["N", 0.1104, 0.2724, 0.6224], ["B", 0.813, 0.8194, 0.8063], ["B", 0.5807, 0.4108, 0.6316], ["O", 0.4901, 0.1031, 0.7987], ["B", 0.3738, 0.9693, 0.8845], ["Si", 0.1687, 0.6098, 0.6428], ["O", 0.2876, 0.9906, 0.9034], ["O", 0.3365, 0.1742, 0.6172], ["Si", 0.0972, 0.4398, 0.782], ["N", 0.3716, 0.3332, 0.9212], ["O", 0.8724, 0.0298, 0.7486], ["O", 0.8866, 0.9928, 0.694], ["O", 0.9569, 0.3128, 0.6682], ["N", 0.027, 0.0014, 0.9649], ["N", 0.3616, 0.6873, 0.9616], ["N", 0.9468, 0.8299, 0.6698], ["B", 0.085, 0.0068, 0.802], ["O", 0.1155, 0.764, 0.8296], ["O", 0.4409, 0.2494, 0.8387], ["Si", 0.0348, 0.7426, 0.7381], ["O", 0.0281, 0.5339, 0.9665], ["O", 0.5827, 0.8521, 0.8681], ["O", 0.4246, 0.2959, 0.7832], ["O", 0.7859, 0.6437, 0.967], ["N", 0.2463, 0.5501, 0.9133], ["O", 0.5114, 0.4174, 0.8763], ["Si", 0.036, 0.1599, 0.9522], ["B", 0.2428, 0.49, 0.8863], ["N", 0.9663, 0.8642, 0.8115], ["N", 0.0967, 0.1029, 0.6626], ["Si", 0.338, 0.0407, 0.6351], ["O", 0.8068, 0.4245, 0.6936], ["O", 0.4961, 0.69, 0.6635], ["O", 0.6687, 0.1862, 0.668], ["O", 0.45, 0.7086, 0.8206], ["O", 0.7236, 0.6114, 0.6896], ["N", 0.9299, 0.4229, 0.7893], ["O", 0.8848, 0.6851, 0.6197], ["O", 0.0483, 0.9029, 0.9203], ["O", 0.32, 0.8994, 0.8591], ["O", 0.5538, 0.8412, 0.9176], ["Si", 0.9753, 0.3069, 0.634], ["B", 0.23, 0.2888, 0.9088], ["O", 0.8166, 0.1897, 0.7141], ["Si", 0.3993, 0.1623, 0.7049], ["N", 0.3944, 0.6879, 0.7117], ["B", 0.1747, 0.84, 0.8536], ["B", 0.3072, 0.934, 0.7419], ["O", 0.6833, 0.427, 0.7812], ["O", 0.6566, 0.3567, 0.6174], ["B", 0.6071, 0.0878, 0.8007], ["N", 0.4903, 0.0343, 0.6223], ["N", 0.8093, 0.1737, 0.6207], ["O", 0.3396, 0.8297, 0.7506]]}, "structure_after_r2scan": {"lattice_angstrom": [[9.228, 5.328, 0.0], [-9.228, 5.328, 0.0], [0.0, 0.0, 46.869]], "sites_fractional": [["Si", 0.0052, 0.4973, 0.5854], ["Si", 0.1683, 0.8455, 0.5853], ["Si", 0.9964, 0.001, 0.5827], ["Si", 0.1578, 0.3233, 0.5862], ["Si", 0.3282, 0.672, 0.5865], ["Si", 0.3338, 0.1704, 0.5823], ["Si", 0.5026, 0.4983, 0.5849], ["Si", 0.6609, 0.8257, 0.5858], ["Si", 0.4975, 0.006, 0.585], ["Si", 0.6655, 0.3378, 0.583], ["Si", 0.8438, 0.6699, 0.5851], ["Si", 0.8253, 0.1647, 0.5839], ["C", 0.1641, 0.6714, 0.5721], ["C", 0.3338, 0.0029, 0.5703], ["C", 0.1656, 0.1665, 0.5703], ["C", 0.3306, 0.5003, 0.575], ["C", 0.4981, 0.8351, 0.5729], ["C", 0.4989, 0.3349, 0.5694], ["C", 0.6705, 0.6657, 0.5722], ["C", 0.8262, 0.9967, 0.5717], ["C", 0.6631, 0.1686, 0.5707], ["C", 0.8379, 0.5009, 0.5718], ["C", 0.0006, 0.837, 0.5705], ["C", 0.9969, 0.3294, 0.5708], ["Si", 0.1658, 0.6676, 0.5315], ["Si", 0.3334, 0.9999, 0.5306], ["Si", 0.1666, 0.167, 0.5305], ["Si", 0.3324, 0.4997, 0.5323], ["Si", 0.4995, 0.8337, 0.5317], ["Si", 0.4998, 0.3336, 0.5302], ["Si", 0.668, 0.6665, 0.5315], ["Si", 0.8314, 0.9989, 0.5312], ["Si", 0.6658, 0.1668, 0.5307], ["Si", 0.8347, 0.5003, 0.5313], ["Si", 0.0002, 0.8336, 0.5307], ["Si", 0.9993, 0.3324, 0.531], ["C", 0.1667, 0.5, 0.5177], ["C", 0.3333, 0.8333, 0.5177], ["C", 0.1667, 1.0, 0.5177], ["C", 0.3333, 0.3333, 0.5177], ["C", 0.5, 0.6667, 0.5177], ["C", 0.5, 0.1667, 0.5177], ["C", 0.6667, 0.5, 0.5177], ["C", 0.8333, 0.8333, 0.5177], ["C", 0.6667, 1.0, 0.5177], ["C", 0.8333, 0.3333, 0.5177], ["C", 0.0, 0.6667, 0.5177], ["C", 0.0, 0.1667, 0.5177], ["Si", 0.1667, 0.5, 0.4773], ["Si", 0.3333, 0.8333, 0.4773], ["Si", 0.1667, 1.0, 0.4773], ["Si", 0.3333, 0.3333, 0.4773], ["Si", 0.5, 0.6667, 0.4773], ["Si", 0.5, 0.1667, 0.4773], ["Si", 0.6667, 0.5, 0.4773], ["Si", 0.8333, 0.8333, 0.4773], ["Si", 0.6667, 1.0, 0.4773], ["Si", 0.8333, 0.3333, 0.4773], ["Si", 0.0, 0.6667, 0.4773], ["Si", 0.0, 0.1667, 0.4773], ["C", 0.1667, 0.6667, 0.4638], ["C", 0.3333, 0.0, 0.4638], ["C", 0.1667, 0.1667, 0.4638], ["C", 0.3333, 0.5, 0.4638], ["C", 0.5, 0.8333, 0.4638], ["C", 0.5, 0.3333, 0.4638], ["C", 0.6667, 0.6667, 0.4638], ["C", 0.8333, 0.0, 0.4638], ["C", 0.6667, 0.1667, 0.4638], ["C", 0.8333, 0.5, 0.4638], ["C", 0.0, 0.8333, 0.4638], ["C", 0.0, 0.3333, 0.4638], ["Si", 0.1667, 0.6667, 0.4235], ["Si", 0.3333, 0.0, 0.4235], ["Si", 0.1667, 0.1667, 0.4235], ["Si", 0.3333, 0.5, 0.4235], ["Si", 0.5, 0.8333, 0.4235], ["Si", 0.5, 0.3333, 0.4235], ["Si", 0.6667, 0.6667, 0.4235], ["Si", 0.8333, 0.0, 0.4235], ["Si", 0.6667, 0.1667, 0.4235], ["Si", 0.8333, 0.5, 0.4235], ["Si", 0.0, 0.8333, 0.4235], ["Si", 0.0, 0.3333, 0.4235], ["C", 1.0, 0.5, 0.4102], ["C", 0.1667, 0.8333, 0.4102], ["C", 0.0, 0.0, 0.4102], ["C", 0.1667, 0.3333, 0.4102], ["C", 0.3333, 0.6667, 0.4102], ["C", 0.3333, 0.1667, 0.4102], ["C", 0.5, 0.5, 0.4102], ["C", 0.6667, 0.8333, 0.4102], ["C", 0.5, 1.0, 0.4102], ["C", 0.6667, 0.3333, 0.4102], ["C", 0.8333, 0.6667, 0.4102], ["C", 0.8333, 0.1667, 0.4102], ["Si", 1.0, 0.5, 0.3698], ["Si", 0.1667, 0.8333, 0.3698], ["Si", 0.0, 0.0, 0.3698], ["Si", 0.1667, 0.3333, 0.3698], ["Si", 0.3333, 0.6667, 0.3698], ["Si", 0.3333, 0.1667, 0.3698], ["Si", 0.5, 0.5, 0.3698], ["Si", 0.6667, 0.8333, 0.3698], ["Si", 0.5, 1.0, 0.3698], ["Si", 0.6667, 0.3333, 0.3698], ["Si", 0.8333, 0.6667, 0.3698], ["Si", 0.8333, 0.1667, 0.3698], ["C", 0.1667, 0.6667, 0.3564], ["C", 0.3333, 0.0, 0.3564], ["C", 0.1667, 0.1667, 0.3564], ["C", 0.3333, 0.5, 0.3564], ["C", 0.5, 0.8333, 0.3564], ["C", 0.5, 0.3333, 0.3564], ["C", 0.6667, 0.6667, 0.3564], ["C", 0.8333, 0.0, 0.3564], ["C", 0.6667, 0.1667, 0.3564], ["C", 0.8333, 0.5, 0.3564], ["C", 0.0, 0.8333, 0.3564], ["C", 0.0, 0.3333, 0.3564], ["H", 0.1667, 0.6667, 0.3335], ["H", 0.3333, 0.0, 0.3335], ["H", 0.1667, 0.1667, 0.3335], ["H", 0.3333, 0.5, 0.3335], ["H", 0.5, 0.8333, 0.3335], ["H", 0.5, 0.3333, 0.3335], ["H", 0.6667, 0.6667, 0.3335], ["H", 0.8333, 0.0, 0.3335], ["H", 0.6667, 0.1667, 0.3335], ["H", 0.8333, 0.5, 0.3335], ["H", 0.0, 0.8333, 0.3335], ["H", 0.0, 0.3333, 0.3335], ["Si", 0.0055, 0.5042, 0.0009], ["Si", 0.1557, 0.8253, 0.9982], ["Si", 0.0034, 0.9951, 0.0015], ["Si", 0.1668, 0.3305, 0.0021], ["Si", 0.3358, 0.6674, 0.9995], ["Si", 0.3364, 0.1707, 0.0001], ["Si", 0.4959, 0.493, 0.0007], ["Si", 0.6669, 0.8322, 0.0016], ["Si", 0.5019, 0.9976, 0.9985], ["Si", 0.6738, 0.3381, 0.9986], ["Si", 0.8238, 0.6619, 0.001], ["Si", 0.8426, 0.1637, 0.9979], ["C", 0.1709, 0.6693, 0.0134], ["C", 0.331, 0.9974, 0.0102], ["C", 0.1687, 0.1651, 0.0149], ["C", 0.3325, 0.4994, 0.0133], ["C", 0.4999, 0.8333, 0.014], ["C", 0.5052, 0.3321, 0.0139], ["C", 0.6602, 0.6631, 0.0142], ["C", 0.8359, 0.9981, 0.0136], ["C", 0.6715, 0.1669, 0.0101], ["C", 0.8365, 0.5011, 0.0137], ["C", 0.995, 0.8274, 0.0141], ["C", 0.0003, 0.3338, 0.0131], ["Si", 0.1679, 0.6679, 0.0536], ["Si", 0.3325, 0.999, 0.0526], ["Si", 0.1672, 0.1663, 0.0543], ["Si", 0.3332, 0.5003, 0.0538], ["Si", 0.4994, 0.8331, 0.0538], ["Si", 0.5013, 0.3332, 0.0538], ["Si", 0.6651, 0.6658, 0.0541], ["Si", 0.8338, 0.9999, 0.0537], ["Si", 0.668, 0.1669, 0.0525], ["Si", 0.8337, 0.5001, 0.0537], ["Si", 0.9989, 0.8321, 0.054], ["Si", 0.9993, 0.3332, 0.0536], ["C", 0.1667, 0.5, 0.067], ["C", 0.3333, 0.8333, 0.067], ["C", 0.1667, 1.0, 0.067], ["C", 0.3333, 0.3333, 0.067], ["C", 0.5, 0.6667, 0.067], ["C", 0.5, 0.1667, 0.067], ["C", 0.6667, 0.5, 0.067], ["C", 0.8333, 0.8333, 0.067], ["C", 0.6667, 1.0, 0.067], ["C", 0.8333, 0.3333, 0.067], ["C", 0.0, 0.6667, 0.067], ["C", 0.0, 0.1667, 0.067], ["Si", 0.1667, 0.5, 0.1074], ["Si", 0.3333, 0.8333, 0.1074], ["Si", 0.1667, 1.0, 0.1074], ["Si", 0.3333, 0.3333, 0.1074], ["Si", 0.5, 0.6667, 0.1074], ["Si", 0.5, 0.1667, 0.1074], ["Si", 0.6667, 0.5, 0.1074], ["Si", 0.8333, 0.8333, 0.1074], ["Si", 0.6667, 1.0, 0.1074], ["Si", 0.8333, 0.3333, 0.1074], ["Si", 0.0, 0.6667, 0.1074], ["Si", 0.0, 0.1667, 0.1074], ["C", 0.1667, 0.6667, 0.1209], ["C", 0.3333, 0.0, 0.1209], ["C", 0.1667, 0.1667, 0.1209], ["C", 0.3333, 0.5, 0.1209], ["C", 0.5, 0.8333, 0.1209], ["C", 0.5, 0.3333, 0.1209], ["C", 0.6667, 0.6667, 0.1209], ["C", 0.8333, 0.0, 0.1209], ["C", 0.6667, 0.1667, 0.1209], ["C", 0.8333, 0.5, 0.1209], ["C", 0.0, 0.8333, 0.1209], ["C", 0.0, 0.3333, 0.1209], ["Si", 0.1667, 0.6667, 0.1612], ["Si", 0.3333, 0.0, 0.1612], ["Si", 0.1667, 0.1667, 0.1612], ["Si", 0.3333, 0.5, 0.1612], ["Si", 0.5, 0.8333, 0.1612], ["Si", 0.5, 0.3333, 0.1612], ["Si", 0.6667, 0.6667, 0.1612], ["Si", 0.8333, 0.0, 0.1612], ["Si", 0.6667, 0.1667, 0.1612], ["Si", 0.8333, 0.5, 0.1612], ["Si", 0.0, 0.8333, 0.1612], ["Si", 0.0, 0.3333, 0.1612], ["C", 1.0, 0.5, 0.1745], ["C", 0.1667, 0.8333, 0.1745], ["C", 0.0, 0.0, 0.1745], ["C", 0.1667, 0.3333, 0.1745], ["C", 0.3333, 0.6667, 0.1745], ["C", 0.3333, 0.1667, 0.1745], ["C", 0.5, 0.5, 0.1745], ["C", 0.6667, 0.8333, 0.1745], ["C", 0.5, 1.0, 0.1745], ["C", 0.6667, 0.3333, 0.1745], ["C", 0.8333, 0.6667, 0.1745], ["C", 0.8333, 0.1667, 0.1745], ["Si", 1.0, 0.5, 0.2149], ["Si", 0.1667, 0.8333, 0.2149], ["Si", 0.0, 0.0, 0.2149], ["Si", 0.1667, 0.3333, 0.2149], ["Si", 0.3333, 0.6667, 0.2149], ["Si", 0.3333, 0.1667, 0.2149], ["Si", 0.5, 0.5, 0.2149], ["Si", 0.6667, 0.8333, 0.2149], ["Si", 0.5, 1.0, 0.2149], ["Si", 0.6667, 0.3333, 0.2149], ["Si", 0.8333, 0.6667, 0.2149], ["Si", 0.8333, 0.1667, 0.2149], ["C", 0.1667, 0.6667, 0.2283], ["C", 0.3333, 0.0, 0.2283], ["C", 0.1667, 0.1667, 0.2283], ["C", 0.3333, 0.5, 0.2283], ["C", 0.5, 0.8333, 0.2283], ["C", 0.5, 0.3333, 0.2283], ["C", 0.6667, 0.6667, 0.2283], ["C", 0.8333, 0.0, 0.2283], ["C", 0.6667, 0.1667, 0.2283], ["C", 0.8333, 0.5, 0.2283], ["C", 0.0, 0.8333, 0.2283], ["C", 0.0, 0.3333, 0.2283], ["H", 0.1667, 0.6667, 0.2512], ["H", 0.3333, 0.0, 0.2512], ["H", 0.1667, 0.1667, 0.2512], ["H", 0.3333, 0.5, 0.2512], ["H", 0.5, 0.8333, 0.2512], ["H", 0.5, 0.3333, 0.2512], ["H", 0.6667, 0.6667, 0.2512], ["H", 0.8333, 0.0, 0.2512], ["H", 0.6667, 0.1667, 0.2512], ["H", 0.8333, 0.5, 0.2512], ["H", 0.0, 0.8333, 0.2512], ["H", 0.0, 0.3333, 0.2512], ["O", 0.915, 0.5883, 0.9304], ["B", 0.9826, 0.1146, 0.7693], ["O", 0.7335, 0.1487, 0.7862], ["O", 0.5741, 0.7528, 0.753], ["O", 0.4147, 0.0524, 0.7282], ["O", 0.3455, 0.1988, 0.9654], ["N", 0.0638, 0.0999, 0.7888], ["B", 0.5544, 0.8939, 0.8916], ["Si", 0.2665, 0.6718, 0.7343], ["O", 0.3116, 0.6939, 0.621], ["B", 0.0601, 0.9026, 0.9489], ["B", 0.391, 0.3296, 0.952], ["Si", 0.5967, 0.8503, 0.8342], ["O", 0.5895, 0.4092, 0.6605], ["O", 0.536, 0.5238, 0.7643], ["Si", 0.3919, 0.1707, 0.8079], ["B", 0.2866, 0.6075, 0.9379], ["Si", 0.8496, 0.5238, 0.7875], ["O", 0.8657, 0.6009, 0.8179], ["O", 0.0917, 0.192, 0.9198], ["B", 0.5479, 0.4131, 0.7762], ["O", 0.7389, 0.7308, 0.7839], ["B", 0.9827, 0.7408, 0.8204], ["O", 0.6455, 0.9062, 0.7141], ["O", 0.2466, 0.5778, 0.6704], ["Si", 0.653, 0.0858, 0.6408], ["B", 0.5438, 0.7815, 0.7263], ["O", 0.5481, 0.3185, 0.7106], ["O", 0.5147, 0.998, 0.8906], ["O", 0.1243, 0.6724, 0.7212], ["Si", 0.8204, 0.2767, 0.6874], ["O", 0.597, 0.9937, 0.8239], ["O", 0.0838, 0.6813, 0.6575], ["Si", 0.3309, 0.5492, 0.8315], ["O", 0.1979, 0.4731, 0.8088], ["O", 0.9436, 0.7793, 0.7191], ["B", 0.5028, 0.4123, 0.9052], ["N", 0.1794, 0.8888, 0.6221], ["B", 0.9804, 0.9745, 0.6749], ["O", 0.1596, 0.3094, 0.9675], ["O", 0.6564, 0.8345, 0.9668], ["O", 0.9503, 0.6472, 0.7646], ["B", 0.446, 0.3702, 0.8504], ["B", 0.8613, 0.2663, 0.7821], ["O", 0.0863, 0.845, 0.8735], ["Si", 0.8139, 0.0299, 0.7185], ["B", 0.5882, 0.8037, 0.6464], ["O", 0.2684, 0.573, 0.8613], ["Si", 0.5243, 0.8413, 0.9511], ["O", 0.6373, 0.7896, 0.62], ["B", 0.0842, 0.1299, 0.6333], ["O", 0.6932, 0.3658, 0.9636], ["O", 0.2588, 0.1751, 0.7061], ["Si", 0.0227, 0.7774, 0.6419], ["O", 0.1802, 0.9058, 0.7486], ["O", 0.5131, 0.9789, 0.9637], ["N", 0.0954, 0.7942, 0.962], ["O", 0.9851, 0.2593, 0.7709], ["Si", 0.6731, 0.4411, 0.6902], ["B", 0.6172, 0.6703, 0.7675], ["O", 0.2306, 0.0357, 0.8102], ["O", 0.5215, 0.4812, 0.6192], ["B", 0.2318, 0.1285, 0.678], ["O", 0.9978, 0.0065, 0.6176], ["O", 0.2211, 0.3597, 0.8844], ["O", 0.6355, 0.48, 0.9191], ["O", 0.4019, 0.4471, 0.8341], ["B", 0.0193, 0.6429, 0.9517], ["O", 0.7485, 0.8635, 0.825], ["N", 0.0381, 0.4774, 0.6215], ["O", 0.4709, 0.4608, 0.9661], ["B", 0.1437, 0.9101, 0.899], ["Si", 0.7509, 0.5135, 0.9438], ["N", 0.344, 0.0903, 0.6702], ["O", 0.8841, 0.156, 0.9636], ["O", 0.6329, 0.94, 0.6557], ["B", 0.3862, 0.6533, 0.6815], ["O", 0.1981, 0.5324, 0.7555], ["B", 0.8729, 0.734, 0.694], ["N", 0.1135, 0.2713, 0.6223], ["B", 0.8166, 0.8211, 0.806], ["B", 0.5889, 0.4156, 0.632], ["O", 0.5012, 0.114, 0.7983], ["B", 0.3751, 0.9569, 0.884], ["Si", 0.1725, 0.6097, 0.643], ["O", 0.2915, 0.9794, 0.9033], ["O", 0.3388, 0.1725, 0.6173], ["Si", 0.0969, 0.4384, 0.7815], ["N", 0.3677, 0.3357, 0.9214], ["O", 0.8869, 0.029, 0.7482], ["O", 0.897, 0.9989, 0.6932], ["O", 0.9611, 0.3096, 0.6685], ["N", 0.0254, 0.0008, 0.9646], ["N", 0.3607, 0.6876, 0.9619], ["N", 0.9482, 0.8287, 0.6692], ["B", 0.0882, 0.0019, 0.803], ["O", 0.1118, 0.7539, 0.8296], ["O", 0.4411, 0.2491, 0.8393], ["Si", 0.0465, 0.7485, 0.739], ["O", 0.0268, 0.5327, 0.9663], ["O", 0.5916, 0.8423, 0.8688], ["O", 0.4219, 0.2934, 0.7839], ["O", 0.7821, 0.6411, 0.967], ["N", 0.2387, 0.5588, 0.9131], ["O", 0.5072, 0.4195, 0.8765], ["Si", 0.0331, 0.1593, 0.952], ["B", 0.2411, 0.4977, 0.8864], ["N", 0.9674, 0.8587, 0.8114], ["N", 0.1068, 0.1017, 0.662], ["Si", 0.3418, 0.0396, 0.6351], ["O", 0.8152, 0.4224, 0.6946], ["O", 0.5021, 0.6893, 0.6635], ["O", 0.6739, 0.1857, 0.6684], ["O", 0.4583, 0.7069, 0.8207], ["O", 0.738, 0.6134, 0.6945], ["N", 0.9268, 0.4169, 0.7882], ["O", 0.8882, 0.6819, 0.6194], ["O", 0.0553, 0.9075, 0.92], ["O", 0.317, 0.882, 0.8592], ["O", 0.5542, 0.8375, 0.9179], ["Si", 0.9792, 0.3057, 0.6342], ["B", 0.2262, 0.2933, 0.9091], ["O", 0.8208, 0.1858, 0.7147], ["Si", 0.4061, 0.1602, 0.705], ["N", 0.4022, 0.6868, 0.7118], ["B", 0.1728, 0.8289, 0.8536], ["B", 0.3181, 0.9327, 0.7434], ["O", 0.6806, 0.4221, 0.7796], ["O", 0.6586, 0.3553, 0.6176], ["B", 0.6088, 0.0862, 0.8031], ["N", 0.4943, 0.0345, 0.6221], ["N", 0.8124, 0.1745, 0.6208], ["O", 0.3532, 0.829, 0.7511]]}, "definitions": "The barrier for holes is the channel's valence edge less the insulator's, and that for electrons is the insulator's conduction edge less the channel's. By our own rule, the glass's valence edge passes over one filled level for every 20 anions, which in oxides usually puts it 0.2 to 0.7 eV under the highest, and with nitrogen can put it further. Its conduction edge passes over up to as many empty levels that are spread over fewer than ten atoms.", "run_times": ["r²SCAN and HSE06 on the channel's crystal (8 atoms): 8 s on 16 vCPUs (Intel Xeon).", "melt, quench and vibrations of the glass with PET-MAD, 6 runs (127 atoms): 1,060 to 2,580 s each on 4 vCPUs (AMD EPYC, Intel Xeon).", "r²SCAN relaxation of the glass in the DFT code, 6 runs (127 atoms): 140 to 562 s each on 16 vCPUs (AMD EPYC, Intel Xeon).", "levels of the glass in the DFT code, once with HSE06 and twice with dielectric-dependent PBE0, 6 runs (127 atoms): 195 to 533 s each on 16 vCPUs (AMD EPYC, Intel Xeon).", "melt and quench of the insulator on the channel with PET-MAD, 10 runs (301 atoms): 1,442 to 1,920 s each on 16 vCPUs (AMD EPYC).", "r²SCAN relaxation of the stack in the DFT code, 10 runs (397 atoms): 158 to 497 s each on 16 vCPUs (AMD EPYC, Intel Xeon)."]}